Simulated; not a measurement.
{"formula": "Mg4Sb2O9", "space_group": "P-3c1", "property": "point defect", "of": {"defect": "Si on Sb's site"}, "method": {"name": "r²SCAN supercell at one k-point, searched from several starting structures in PBEsol, corrected for its size, and set against HSE06's band edges", "program": "VASP 6.6.1, with our DFT code for the band edges and the permittivity, and pydefect 0.10.1 for the correction", "known_error": "Twenty-four acceptors' levels were 0.26 eV from measured ones on average, and mostly too deep, and localised holes were up to 0.8 eV too deep; formation energies were 0.5 eV off for Schottky and Frenkel pairs, nearly all in halides, and a like calculation of neutral oxygen vacancies was 0.8 eV off."}, "notes": ["Charges from +3 to −1 were calculated, in a supercell of 120 atoms whose images lie 10.3 Å apart. There, at one mean-value k-point, away from Γ, VASP relaxed 18 defect structures with PBEsol, and then, with r²SCAN, the best at each charge that the defect held. A relaxation stops, often at its first step in the second functional, once it is predicted to gain under 4 meV more in the first or 8 meV in the second, and that gain is counted. One that runs out of steps may have up to 50 meV left. The size correction (after Kumagai and Oba) uses a static permittivity of 8.3 to 11.1 by axis.", "O₂ is taken as no richer than at 1000 K and 1 bar, and all else is at 0 K.", "Each charge's spin was chosen at a k-point that splits degenerate levels, and in PBEsol unless another came close there, so a higher one may be the true one. Only the nearest neighbours are listed, so longer bonds may be left out. HSE06 often makes so wide a gap too narrow, by a few tenths of an eV or, in the widest, by over 2 eV, so levels may lie further from one edge or both than is given, and one just inside the true gap may be missed. The edges' error also passes into the formation energies of charged states, and of those with a shallow or localised carrier.", "The remaining notes are on the crystal's structure and ground state.", "The gap in r²SCAN is typically 20 to 30% too narrow, by our tests."], "caution": "Some of these results are doubtful; see the notes after them.", "structure": {"cell": {"a": 5.169, "c": 13.962}, "sites": [["Mg", "4d", "1/3", "2/3", 0.0175], ["Mg", "4d", "1/3", "2/3", 0.3131], ["Sb", "4c", 0, 0, 0.1441], ["O", "6f", 0.2864, 0, 0.25], ["O", "12g", 0.0288, 0.3525, 0.9144]], "relaxed_in": "r²SCAN", "starting_structure": "a calculated one from the Alexandria database"}, "values": {"host_band_gap_eV": 4.82, "stable_charges": [1, 0, -1], "further_charges_may_be_stable": true, "transition_levels": [{"charges": "+1/0", "above_valence_band_eV": null, "below_conduction_band_eV": null}, {"charges": "0/-1", "above_valence_band_eV": 2.19, "below_conduction_band_eV": 2.63, "kind": "hole localised at the defect"}], "formation_energy_with_fermi_level_at_valence_band_top_eV": {"+1": null, "0": 2.86, "-1": 5.05}, "formation_energy_with_fermi_level_in_mid_gap_eV": 2.63, "growth_for_these_energies": {"favours_the_defect": "most", "chemical_potentials_from_elements_at_0_K_eV": {"Si": -7.33, "Sb": -3.04}, "in_equilibrium_with": ["O₂ gas at 1000 K and 1 bar", "solid Mg₂SiO₄ from the Materials Project"]}, "unpaired_electrons": {"+1": 2, "0": 1, "-1": 0}, "capture_of_a_carrier": {"charge_before": 0, "captures": "electron", "zero_phonon_line_eV": 2.63, "relaxation_energy_eV": 1.31, "mean_phonon_energy_meV": 64, "huang_rhys_factor": 20.5, "classical_barrier_to_nonradiative_capture_eV": 0.34, "emission_peak_if_radiative_eV": 1.32, "emission_width_at_300_K_eV": 0.74}}, "ground_state": {"method": "r²SCAN", "program": "our DFT code", "energy_above_hull_meV_per_atom": 0, "magnetic_order": "none"}, "notes_on_the_results": {"notes": ["Aligned by the mean electrostatic potential, HSE06's valence-band top lies 0.87 eV below r²SCAN's, and its conduction-band bottom 0.27 eV above r²SCAN's, whose gap is 3.68 eV with the supercell's settings. These values leave out spin–orbit coupling, which hardly changes the ground state's gap. Unless it is said below, a deep level stays put while those edges move, so its depth changes by that edge's shift.", "At the level (0/−1) the hole is localised on a single O (one with 3 Mg and 1 Si neighbours). Its energy is taken from the orbital that it empties, in the distorted cell with that orbital filled, since r²SCAN would spread it out, and moves with the valence-band top from r²SCAN to HSE06.", "At a charge of −1, it has 6 O at 1.73 to 2.05 Å, where Sb had 6 O at 1.93 to 2.09 Å. At a charge of +1, with two unpaired electrons and 78% of the atoms' spin on three O, it has 6 O at 1.73 to 1.87 Å, where Sb had 6 O at 1.93 to 2.09 Å. At a charge of +2, with three unpaired electrons and 67% of the atoms' spin on three O, it has 6 O at 1.75 to 1.83 Å, where Sb had 6 O at 1.93 to 2.09 Å, and lies 0.3 Å off the site. At a charge of 0 the defect has the localised hole. 77% of its orbital is on one O, with 10% on another O nearby. The first O's bond to Si, of 1.73 Å, lengthens by 0.06 Å, and its 3 bonds to Mg, of 2.06 to 2.21 Å, lengthen by between 0.11 and 0.37 Å. The O moves 0.19 Å relative to those neighbours. Another bond of 2.04 Å, between one O and one Si, shortens by 0.20 Å.", "At a charge of 0 the defect can capture an electron from the conduction-band bottom, which frees 2.63 eV. The atoms then move, by 2.2 amu^½ Å in mass-weighted distance, and give 1.31 eV to phonons, so the emission peaks at 1.32 eV. Of that relaxation, 0.32 eV is the correction for the cell's size, mostly for the ions' polarisation beyond it. The motion and its forces are only those within the cell. By the forces that set off that motion, the phonons' mean energy is 64 meV, and so the Huang–Rhys factor is 21. That makes the band 0.68 eV wide at half its height in the cold, and 0.74 eV at 300 K. The two states' parabolas cross 0.34 eV up, which is the classical barrier to capture without light. Any error in HSE06's gap passes into these energies. Stiff modes rule the phonons' mean energy, so the Huang–Rhys factor is a lower bound. In our tests in GaN, this method's emission peaks were 0.15 to 0.9 eV too low.", "At a charge of +2 the last hole lies on the host, is repelled by the defect, and is bound by less than the valence-band top moves from r²SCAN to HSE06, so that charge isn't counted. At a charge of +1 the second hole comes out 1.63 eV less deep than the first, but from plain r²SCAN, which tends to spread such carriers. So that charge may well lie lower, and its energy and levels aren't settled. By this method a hole also traps itself in the perfect crystal, by 0.73 eV, so no more than the rest of its depth binds it to the defect. Whether a charge more positive than +1 is stable isn't known, since that turns on an energy that this method can't give.", "These numbers aren't settled, and are only for information. With the Fermi level at the valence-band top, the formation energy came out at 1.76 eV at a charge of +2 and 2.29 eV at +1. Counted from the valence-band top, the runs put the level (+2/+1) at 0.53 eV and the level (+1/0) at 0.56 eV."]}, "run_times": {"this_property": ["Our DFT code, HSE06 single point (30 atoms, 36 k-points): 46 s on 16 vCPUs (AMD EPYC).", "Our DFT code, r²SCAN single point with band energies (30 atoms, 72 k-points, bands at 4 k-points): 16 s on 4 vCPUs (AMD EPYC).", "Our DFT code, r²SCAN DFPT Γ-point phonons, permittivity and Born charges with their ground state (30 atoms, 36 k-points, further k-points of its own for the field's response): 64 s on 16 vCPUs (AMD EPYC).", "pydefect, finite-size charge corrections, 28 runs: 2 to 7 s each on 4 vCPUs, summing to 78 s.", "Its runs, timed or not, include those on the perfect crystal, and any on an element, but not those behind its hull of competing phases."]}}